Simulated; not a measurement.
{"formula": "LaHf4N6", "space_group": "Cmcm", "property": "electric field gradients and quadrupole couplings", "method": {"name": "r²SCAN", "program": "dft", "known_error": "In our tests on 74 crystals, 83 quadrupole couplings of various elements lay typically 10% from the measured ones, and within 25% four times in five, though small ones can be far off."}, "notes": ["The gradients are for atoms at rest. Vzz is the tensor's principal value of largest size. A coupling is the size of eQVzz/h, for the isotope's tabulated quadrupole moment Q (Stone, IAEA, INDC(NDS)-0833, 2021). A site's number counts its element's sites in the structure's order.", "Spin–orbit coupling is left out, which can move the gradients at and beside Hf. In our tests it moved some heavy elements' by next to nothing, and Bi's in Bi₂Se₃ by over half."], "caution": "Some of these results are doubtful; see the notes after them.", "values": {"sites": {"La": {"Vzz_1e21_V_per_m2": 9.4, "asymmetry": 0.63, "isotope": "139La", "quadrupole_coupling_size_MHz": 46.8, "highest_NQR_line_MHz": 9.61}, "Hf1": {"Vzz_1e21_V_per_m2": -6.91, "asymmetry": 0.57, "isotope": "177Hf", "quadrupole_coupling_size_MHz": 563, "highest_NQR_line_MHz": 117}, "Hf2": {"Vzz_1e21_V_per_m2": -9.63, "asymmetry": 0.26, "isotope": "177Hf", "quadrupole_coupling_size_MHz": 785, "highest_NQR_line_MHz": 167}, "N1": {"Vzz_1e21_V_per_m2": 1.11, "asymmetry": 0.39, "Vzz_axis": "at 72° to its shortest bond (to Hf)", "isotope": "14N", "quadrupole_coupling_size_MHz": 0.548, "highest_NQR_line_MHz": 0.464}, "N2": {"Vzz_1e21_V_per_m2": 1.38, "asymmetry": 0.9, "Vzz_axis": "along b", "isotope": "14N", "quadrupole_coupling_size_MHz": 0.681, "highest_NQR_line_MHz": 0.664}, "N3": {"Vzz_1e21_V_per_m2": -0.87, "asymmetry": 0.49, "Vzz_axis": "at 47° to its shortest bond (to Hf)", "isotope": "14N", "quadrupole_coupling_size_MHz": 0.431, "highest_NQR_line_MHz": 0.376}, "N4": {"Vzz_1e21_V_per_m2": -2.3, "asymmetry": 0.15, "Vzz_axis": "towards a neighbouring Hf", "isotope": "14N", "quadrupole_coupling_size_MHz": 1.14, "highest_NQR_line_MHz": 0.895}}}, "structure": {"cell": {"a": 3.218, "b": 10.665, "c": 16.536}, "sites": [["La", "4c", 0, 0.1507, 0.25], ["Hf", "8f", 0, 0.1047, 0.6349], ["Hf", "8f", 0, 0.3694, 0.5464], ["N", "4a", 0, 0, 0], ["N", "4c", 0, 0.8251, 0.25], ["N", "8f", 0, 0.2699, 0.0813], ["N", "8f", 0, 0.4683, 0.653]], "relaxed_in": "r²SCAN", "starting_structure": "a calculated one from the Alexandria database"}, "ground_state": {"method": "r²SCAN", "program": "dft", "energy_above_hull_meV_per_atom": 0, "magnetic_order": "none"}, "notes_on_the_results": {"notes": ["By Löwdin's projections, N1's p orbital along the axis of Vzz holds 1.42 electrons, and the two across it 1.44 each on average; N2's p orbital along the axis of Vzz holds 1.35 electrons, and the two across it 1.41 each on average; N4's p orbital along the axis of Vzz holds 1.47 electrons, and the two across it 1.38 each on average. These counts move charge from anions to cations, so they compare only between sites with like neighbours, and to about 0.03 electron. In our tests an imbalance of under 0.2 electron followed the gradient poorly.", "At La, Hf1 and Hf2, a coarser mesh of k-points may change the gradient by up to a quarter, or by 0.04 × 10²¹ V/m² where it is small.", "Where the asymmetry is near 1, Vzz's sign and axis say little."]}, "run_times": {"this_property": ["r²SCAN single point with electric field gradients, 2 runs (22 atoms): 37 s (300 k-points) and 70 s (640 k-points) on 16 vCPUs (Intel Xeon).", "r²SCAN single point (22 atoms, 300 k-points): 69 s on 16 vCPUs (Intel Xeon).", "Together these used 47 vCPU-minutes."]}}